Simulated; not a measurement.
{"formula": "La2Ni3RhGa4", "space_group": "P-4m2", "property": "optical response and colour of a metal", "method": {"name": "r²SCAN", "program": "dft", "known_error": "In our tests on 21 metals, its reflectance near 633 nm missed the measured one by 4 percentage points in the median, but by 19 to 28 in copper, TiN and AuAl₂, and in an earlier test by 38 in VN."}, "notes": ["The spectrum is that of independent particles, without local fields or spin–orbit coupling. The free electrons' damping isn't calculated, but taken as 0.1 eV. The transitions between bands are smeared by 0.1 eV, and their lifetimes, which would smooth peaks and dips, are left out.", "A reflectance is a flat surface's at normal incidence, and the colour is that of its mirror reflection in daylight. They and ε are means over polarisations. The film is free-standing and has that mean ε, and the sunlight is AM1.5G. The sphere is far smaller than the wavelength, and a value for a range is a mean over photon energy.", "r²SCAN misplaces the f levels of La, so the transitions from or to them are unreliable.", "The lowest plasmon is taken as the first energy at which ε₁ rises through zero with an ε₂ under 2, or under 5 if that zero is sharp. The strongest peak of energy loss can lie far higher. Over 8 eV ε₁ often grazes zero, so the plasmon can be many eV wide, and another zero could have counted. Its energy hasn't been tested against measurement."], "values": {"unscreened_plasma_energy_of_free_electrons_eV": 3.91, "least_unscreened_plasma_energy_over_polarisations_eV": 2.7, "polarisation_of_plasmon_and_onset": "across c", "lowest_plasmon_eV": 13.47, "interband_onset_eV": null, "reflectance_percent": {"450 nm": 52, "550 nm": 58, "633 nm": 59, "650 nm": 58}, "permittivity_at_633_nm": {"ε1": -4.2, "ε2": 21}, "interband_ε2": {"0.5 eV": 84, "0.75 eV": 60, "1 eV": 43, "1.25 eV": 24, "1.5 eV": 17, "2 eV": 20, "3 eV": 10, "5 eV": 6.5}, "plasmonic_quality_−ε1/ε2_at_633_nm": 0.2, "colour_CIELAB": {"L*": 81, "a*": -1, "b*": 6, "C*": 6}, "sunlight_absorbed_by_an_opaque_piece_percent": 38, "daylight_through_a_10_nm_film_percent": 26, "width_of_hyperbolic_range_eV": 0.0, "absorption_of_a_small_sphere_in_water_um2_per_um3": {"400 to 700 nm": 20, "700 to 1350 nm": 5.7}, "mean_interband_ε2_from_800_to_2500_nm": 44}, "structure": {"cell": {"a": 4.206, "c": 9.955}, "sites": [["La", "2g", 0, 0.5, 0.2512], ["Ni", "1a", 0, 0, 0], ["Ni", "2g", 0, 0.5, 0.6268], ["Rh", "1b", 0.5, 0.5, 0], ["Ga", "1c", 0.5, 0.5, 0.5], ["Ga", "1d", 0, 0, 0.5], ["Ga", "2g", 0, 0.5, 0.8712]], "relaxed_in": "r²SCAN", "starting_structure": "a calculated one from the Alexandria database"}, "ground_state": {"method": "r²SCAN", "program": "dft", "energy_above_hull_meV_per_atom": 13, "magnetic_order": "none"}, "notes_on_the_results": {"notes": ["The free electrons' plasma energy is 3.91 eV (4.4 across c and 2.7 along c). The plasmon is given for light polarised across c, where the crystal conducts best. That polarisation's ε₁ first rises through zero at 1.63 eV, but with an ε₂ of 19 that is too damped to count as a plasmon. The lowest zero that is sharp, or has little loss, is the plasmon at 13.47 eV.", "Up to 8 eV, the mean ε₂ of the transitions between bands has a local peak of 6.8 at 7.2 eV. For light polarised across c, the ε₂ of the transitions between bands is already over 1 at 0.3 eV, the lowest energy that is looked at, so no onset is given. A clear window, in which it stays under 1 just above the plasmon, is looked for only where the plasmon lies under 5 eV.", "At 633 nm, depending on the polarisation, it reflects 60% across c and 56% along c, a contrast of 4 points.", "The absorption of a small sphere of it in water has no strong, clear peak between 0.5 and 5 eV, but rises to 78 μm² per μm³ by 5 eV. The sphere's plasmon needs ε₁ near −3.5 and a small ε₂.", "From 5.65 eV to 7.12 eV, ε₁ is negative for one polarisation and positive for another, and that is the widest of several such stretches. But to count as hyperbolic it has to be larger in size than ε₂ in both, and no such range is 0.05 eV wide. Within that stretch it comes nearest at 6.84 eV, where ε is 1.1 + 5.9i across c and −1.5 + 5.5i along c."]}, "run_times": {"this_property": ["r²SCAN single point with independent-particle optics (10 atoms, 300 k-points, 75-point k-mesh for the optics, 173 bands, k·p interpolation between the k-points): 2.3 min on 4 vCPUs (AMD EPYC)."]}}